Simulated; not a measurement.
{"formula": "ZrTi2Ni4As4", "space_group": "Pm", "property": "Bader charges", "method": {"name": "r²SCAN, with Bader's analysis of the density", "program": "our DFT code", "known_error": "In our tests on over 100 crystals, our DFT code's and VASP's mean charges of an element differed by 0.01 e in the median, and by about 0.3 e at most, in perchlorates, where our DFT code's match a calculation with all the electrons."}, "notes": ["Sites are numbered by element in the order of the structure's list, and are given only where an element's atoms differ by 0.05 e or more.", "A Bader charge is not an oxidation state: in a salt it's usually smaller, and in an alloy it also counts how the atoms share the space.", "Our own script averages the atoms' charges, and gives any maximum of the density on a bond between two like atoms of a non-metal or metalloid to those atoms.", "Electrons between the atoms, as in an electride, count as an atom's unless the density has a maximum there."], "values": {"mean_charges_e": {"Zr": 1.65, "Ti": 1.42, "Ni": -0.19, "As": -0.93}, "charges_of_unlike_sites_e": {"Ni1": -0.21, "Ni2": -0.22, "Ni3": -0.19, "Ni4": -0.14, "As1": -0.93, "As2": -1.16, "As3": -0.88, "As4": -0.75}, "mean_basin_volumes_Å3": {"Zr": 13.2, "Ti": 10.2, "Ni": 12.7, "As": 20.1}}, "structure": {"cell": {"a": 6.22, "b": 3.734, "c": 7.109, "beta": 89.92}, "sites": [["Zr", "1a", 0, 0, 0], ["Ti", "1b", 0.0596, 0.5, 0.3778], ["Ti", "1b", 0.5481, 0.5, 0.504], ["Ni", "1a", 0.3826, 0, 0.2506], ["Ni", "1a", 0.8928, 0, 0.6283], ["Ni", "1b", 0.1497, 0.5, 0.7438], ["Ni", "1b", 0.6725, 0.5, 0.131], ["As", "1a", 0.2766, 0, 0.5785], ["As", "1a", 0.7647, 0, 0.3203], ["As", "1b", 0.3024, 0.5, 0.0635], ["As", "1b", 0.7534, 0.5, 0.8044]], "relaxed_in": "r²SCAN", "starting_structure": "a calculated one from the Open Quantum Materials Database"}, "ground_state": {"method": "r²SCAN", "program": "our DFT code", "energy_above_hull_meV_per_atom": 14, "magnetic_order": "none"}, "run_times": {"this_property": ["Our DFT code, r²SCAN single point with Bader charges (11 atoms, 512 k-points): 32 s on 16 vCPUs (AMD EPYC)."]}}